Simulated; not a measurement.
{"formula": "MgCo2S4", "space_group": "Fd-3m", "property": "refractive index and optical absorption", "method": {"name": "r²SCAN by independent particles, moved to HSE06's gap, without excitons, local fields, phonons or spin–orbit coupling", "program": "dft"}, "notes": ["The onsets share the error of HSE06's gap. In our tests on eight compounds of Cr, Fe, Co or Ni without moments, HSE06's gap was always wider than the measured one, by 0.5 to 2.3 eV, about as much as it lay above plain r²SCAN's.", "Coordinates of k are in the reciprocal axes of the conventional cell.", "The remaining notes are on the crystal's structure and ground state.", "The gap in r²SCAN is typically 20 to 30% too narrow, by our tests."], "caution": "Some of these results are doubtful; see the notes after them.", "structure": {"origin_choice": 2, "cell": {"a": 9.758}, "sites": [["Mg", "8a", 0.125, 0.125, 0.125], ["Co", "16d", 0.5, 0.5, 0.5], ["S", "32e", 0.2674, 0.2674, 0.2674]], "relaxed_in": "r²SCAN", "starting_structure": "a calculated one from the Materials Project"}, "values": {"refractive_index_at_long_wavelengths": 2.92, "electronic_permittivity": 8.53, "refractive_index_at_589_nm": 3.29, "abbe_number": null, "onset_of_direct_absorption_at_1_per_μm_eV": 2.63, "onset_above_band_gap_eV": 0.7, "onset_of_direct_absorption_at_10_per_μm_eV": 2.79, "direct_absorption_at_589_nm_per_μm": 0, "efficiency_of_an_ideal_solar_cell_0.5_μm_thick_by_direct_absorption_percent": 6.9}, "ground_state": {"method": "r²SCAN", "program": "dft", "energy_above_hull_meV_per_atom": 71, "magnetic_order": "none"}, "notes_on_the_results": {"notes": ["The shift to HSE06's gap, of 1.32 eV, is probably set by d or f levels. It would then be false for the other transitions, and this spectrum far from the real one.", "Every transition is moved up by 1.32 eV, which makes the least direct gap 2.63 eV, as in HSE06. The band gap in HSE06 is 1.93 eV, and without phonons nothing is absorbed between the two.", "The transition across r²SCAN's least direct gap, at a point near k = (0.95, 0.1, 0.1), is weak: its Kane energy 2|p|²/m is 0.04 eV, as a mean over polarisations. Several states lie at each end, and the Kane energy is summed over those at one end. The first transition at that point whose mean Kane energy is 1 eV or more lies 1.37 eV higher.", "Up to 10 eV, the mean ε₂, smoothed by 0.1 eV, has peaks of 16 at 3.6 eV and 7.2 at 6.4 eV.", "The index rises by 0.4941 from 656 to 486 nm, for an Abbe number of 4.6, which doesn't count, since the crystal absorbs at or near those wavelengths.", "Sunlight (AM1.5G) offers 16.1 mA/cm² above the band gap of 1.93 eV, of which a film 500 nm thick on a mirror, with no reflection at its front, absorbs 4.7 by direct transitions. With only the radiative loss of a perfect absorber with that gap, a film's efficiency would be 6.9%. With so indirect a gap a real film also absorbs with a phonon's help, as silicon does, and could be far more efficient. That is as uncertain as the absorption near the edge.", "The shift exceeds the gap that it corrects, so the strength of the absorption near the edge is uncertain.", "If this gap lies between the filled and the empty d levels of Co, HSE06 may overstate it, since in pyrite it sets such levels over 1 eV farther apart than GW does (Zhang and Jiang, 2021, Front. Chem. 9, 747972). The onsets would then be too high, and the index too low."], "on_the_method": {"known_error": "In our test on pyrite, in which so large a shift was set by d levels, this method put the edge of absorption over 1 eV too high."}}, "run_times": {"this_property": ["HSE06 single point with band energies (14 atoms, 4×4×4 k-mesh, bands at 2 k-points): 21 s on 16 vCPUs (AMD EPYC).", "r²SCAN single point with independent-particle optics (14 atoms, 4×4×4 k-mesh, 136 bands, k·p interpolation between the k-points): 32 s on 4 vCPUs (AMD EPYC).", "r²SCAN single point with independent-particle optics (14 atoms, 4×4×4 k-mesh, 1 k-point for the optics, 40 empty bands): 10 s on 4 vCPUs (AMD EPYC).", "Together these used 8.4 vCPU-minutes."]}}